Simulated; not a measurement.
{"formula": "La2Mo2O7", "space_group": "Pnnm", "property": "orbital make-up of the electronic states", "method": {"name": "r²SCAN+U (U = 2.7 eV on Mo), with Löwdin's projections of the states", "program": "our DFT code", "known_error": "In our tests on eleven compounds of Cr to Ni, VASP's U, which acts on other orbitals than our DFT code's, gave the d states 1 to 9 points more of the valence edge, in one made the lowest empty state another band's, and moved the d states' centre up by up to 0.4 eV and the anion's p down by up to 0.6 in the five where those were compared, while another choice of orbitals often changes a share by 10 to 60% of itself."}, "notes": ["Our DFT code projects the states on free atoms' orbitals, made orthogonal by Löwdin's method, and our own script averages over energy, so counts and shares are approximate.", "A shell's centre is the mean energy of the middle 80% of its filled states, over all its element's atoms, and its marks are the means around their 10% and 90% points. Its count includes its share of the bonds, so a formally empty shell has one too.", "What a shell has below the lowest energy that is counted, as in the 2s bands of N, O and F, is left out, so its count can be short.", "Energies are from the valence-band top, and states are counted down to −12 eV. A shell may have gaps between its marks, so its centre is a mean and needn't be a level. Weight in a distant band can pull a mark far out, and the centre too.", "The U lowers the filled states of the shell that it acts on and raises the empty ones, so these figures depend on its size.", "The shares of the highest filled and the lowest empty state are means over any states that are degenerate with them. Those within 0.3 eV can differ, since a flatter band nearby can outweigh that state.", "The rest of the states lies in shells that aren't named, such as most elements' outer s, or in no orbital, as between the atoms. Most metals' empty p shells aren't projected on, so their neighbours' counts and shares take in part of that weight.", "The d shell of La is wide enough to take in part of the neighbours' states, so its weight in the filled states can be too high.", "The f shell of La is empty in the free atom, so its count is mixed in from other states, and its weight in the filled states depends much on the projection.", "The remaining notes are on the crystal's structure and ground state.", "A real form can lie above another if it is made at high pressure or temperature. DFT can also misrank two forms, as r²SCAN puts rutile above anatase, and hcp Co above bcc.", "The gap in r²SCAN+U may be too narrow, but a U on Mo or W can also open a gap in a crystal that is really a metal.", "r²SCAN+U can choose the wrong magnetic order, or give one to a crystal that really has none."], "caution": "The crystal's structure or ground state is in some doubt; see the notes after the results.", "values": {"filled_shells": {"La 5d": {"electrons_per_atom": 1.1, "centre_eV": -3.91, "lower_mark_eV": -5.8, "upper_mark_eV": -1.9}, "La 4f": {"electrons_per_atom": 0.2, "centre_eV": -2.87, "lower_mark_eV": -4.8, "upper_mark_eV": -1.2}, "Mo 4d": {"electrons_per_atom": 3.8, "centre_eV": -3.87, "lower_mark_eV": -6.4, "upper_mark_eV": -0.2}, "O 2p": {"electrons_per_atom": 4.8, "centre_eV": -3.62, "lower_mark_eV": -5.9, "upper_mark_eV": -1.8}}, "shares_within_0.3_eV_of_the_valence_band_top_percent": {"Mo 4d": 53, "O 2p": 40, "La 5d": 3, "La 4f": 1, "the rest": 3}, "shares_within_0.3_eV_of_the_conduction_band_bottom_percent": {"Mo 4d": 76, "O 2p": 16, "La 5d": 3, "La 4f": 2, "the rest": 3}, "shares_of_the_highest_filled_state_percent": {"Mo 4d": 56, "O 2p": 39, "La 4f": 2, "La 5d": 1, "the rest": 2}, "shares_of_the_lowest_empty_state_percent": {"Mo 4d": 78, "O 2p": 15, "La 5d": 3, "La 4f": 1, "the rest": 3}}, "structure": {"cell": {"a": 6.041, "b": 12.413, "c": 3.929}, "sites": [["La", "4g", 0.3974, 0.3445, 0], ["Mo", "4g", 0.3111, 0.0534, 0], ["O", "2a", 0, 0, 0], ["O", "4g", 0.1461, 0.201, 0], ["O", "4g", 0.2295, 0.5437, 0], ["O", "4g", 0.3882, 0.8839, 0]], "relaxed_in": "r²SCAN+U (U = 2.7 eV on Mo)", "starting_structure": "a measured one from the Crystallography Open Database"}, "ground_state": {"method": "r²SCAN+U", "program": "our DFT code", "energy_above_hull_meV_per_atom": 67, "magnetic_order": "antiferromagnetic"}, "notes_on_the_results": {"notes": ["The remaining notes are on the crystal's structure and ground state.", "The crystal lies 67 meV per atom above another structure of this formula, one built by analogy with a form of Sm₂Mo₂O₇, in space group I4_1/a.", "The electrons with a U may settle in several states, and this is the lowest that a search found in this cell.", "A U works against bonds between atoms of Mo or W, and favours moments in their place: in our tests with r²SCAN, it removed the pairs of MoO₂'s measured structure, and took the real La₂Mo₂O₇ from 9 to 67 meV per atom above the hull. This crystal has such bonds, so its energy above the hull is probably too high. Here such atoms have moments and lie near enough to bond, so those moments, the structure and any gap may be false."]}, "run_times": {"this_property": ["Our DFT code, r²SCAN+U single point with density of states (44 atoms, 48 k-points, 315-point k-mesh for the density of states, spin-polarised): 6.2 min on 16 vCPUs (AMD EPYC)."]}}